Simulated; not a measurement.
{"formula": "C18S2F10", "space_group": "P-1", "property": "relaxed structure and formation energy", "method": {"name": "r²SCAN+rVV10", "program": "dft", "known_error": "On crystals of molecules or chains in our tests, it missed measured formation enthalpies by 0.07 eV per atom and volumes by 3% on average; but in 131 F-rich crystals, r²SCAN+rVV10, mostly without a U, made every volume smaller than the measured one, by 6% on average. Its competing phases and elements may have used any of our builds. Put on one zero, their energies agreed within 0.13 meV per atom in nine of ten, but about one magnetic run in fifty ended in another state."}, "notes": ["A learned potential took the relaxation's first steps, and DFT finished it. No distortion of lower symmetry was looked for, except any that an order of spins or orbitals brings, so the crystal may be unstable against one.", "The hull is built from a list of measured and predicted phases of these elements, in the same method. Most of those were relaxed by a learned potential and then loosely by DFT, which in a few left the potential's cell as it was.", "The cohesive energy is relative to free atoms, and not to free molecules.", "A label such as C1 counts that element's sites, in the structure's order.", "Our list of phases has no other structure of this formula, so none was compared.", "In a crystal of molecules, the gap in r²SCAN+rVV10 was typically 35 to 45% narrower than by G₀W₀ in our tests."], "structure": {"cell": {"a": 7.569, "b": 7.689, "c": 12.99, "alpha": 84.34, "beta": 87.32, "gamma": 70.19}, "sites": [["C", "2i", 0.0176, 0.317, 0.0335], ["C", "2i", 0.066, 0.6008, 0.0595], ["C", "2i", 0.0869, 0.4149, 0.0961], ["C", "2i", 0.1396, 0.205, 0.617], ["C", "2i", 0.1625, 0.0217, 0.6527], ["C", "2i", 0.1767, 0.3664, 0.1957], ["C", "2i", 0.2091, 0.3101, 0.6735], ["C", "2i", 0.2175, 0.5184, 0.229], ["C", "2i", 0.228, 0.2019, 0.2607], ["C", "2i", 0.2526, 0.9444, 0.745], ["C", "2i", 0.2985, 0.2329, 0.7659], ["C", "2i", 0.3037, 0.5065, 0.3225], ["C", "2i", 0.3165, 0.1893, 0.3533], ["C", "2i", 0.3229, 0.0475, 0.8043], ["C", "2i", 0.3551, 0.3409, 0.3845], ["C", "2i", 0.4134, 0.0041, 0.9038], ["C", "2i", 0.4497, 0.1602, 0.9355], ["C", "2i", 0.4677, 0.8436, 0.9712], ["S", "2i", 0.1507, 0.7156, 0.143], ["S", "2i", 0.3803, 0.3538, 0.8469], ["F", "2i", 0.0295, 0.1405, 0.0602], ["F", "2i", 0.0484, 0.2788, 0.5296], ["F", "2i", 0.0953, 0.9214, 0.5981], ["F", "2i", 0.1844, 0.4865, 0.6404], ["F", "2i", 0.1971, 0.0504, 0.2362], ["F", "2i", 0.2664, 0.7692, 0.7746], ["F", "2i", 0.3361, 0.6533, 0.3534], ["F", "2i", 0.3656, 0.0309, 0.4138], ["F", "2i", 0.4402, 0.3247, 0.4737], ["F", "2i", 0.4451, 0.6868, 0.9474]], "relaxed_in": "r²SCAN+rVV10", "before_relaxation": {"source": "a measured one from the Crystallography Open Database", "space_group": "P-1", "cell": {"a": 7.682, "b": 7.703, "c": 13.064, "alpha": 84.42, "beta": 88.02, "gamma": 70.59}, "sites": [["C", "2i", 0.0186, 0.318, 0.033], ["C", "2i", 0.0652, 0.6003, 0.0594], ["C", "2i", 0.0875, 0.4151, 0.0948], ["C", "2i", 0.1409, 0.2058, 0.6198], ["C", "2i", 0.1642, 0.0236, 0.6546], ["C", "2i", 0.1785, 0.3665, 0.1944], ["C", "2i", 0.2079, 0.3098, 0.6767], ["C", "2i", 0.2177, 0.518, 0.2272], ["C", "2i", 0.2297, 0.203, 0.2585], ["C", "2i", 0.2523, 0.9468, 0.7462], ["C", "2i", 0.2961, 0.2339, 0.7688], ["C", "2i", 0.304, 0.5055, 0.3203], ["C", "2i", 0.3167, 0.1917, 0.3504], ["C", "2i", 0.3209, 0.0495, 0.8056], ["C", "2i", 0.3542, 0.3425, 0.3816], ["C", "2i", 0.4128, 0.0047, 0.905], ["C", "2i", 0.4482, 0.16, 0.9365], ["C", "2i", 0.4678, 0.8451, 0.9711], ["S", "2i", 0.1503, 0.7154, 0.1424], ["S", "2i", 0.3776, 0.3546, 0.8496], ["F", "2i", 0.0325, 0.1417, 0.0589], ["F", "2i", 0.0525, 0.2783, 0.5319], ["F", "2i", 0.0985, 0.9229, 0.5994], ["F", "2i", 0.1836, 0.486, 0.6442], ["F", "2i", 0.1987, 0.0528, 0.2334], ["F", "2i", 0.268, 0.7718, 0.7755], ["F", "2i", 0.3368, 0.6523, 0.3506], ["F", "2i", 0.3659, 0.0333, 0.4107], ["F", "2i", 0.4376, 0.3262, 0.471], ["F", "2i", 0.4438, 0.6895, 0.9471]]}}, "values": {"formation_energy_eV_per_atom": -0.57, "energy_above_hull_meV_per_atom": 278, "cohesive_energy_eV_per_atom": 5.7, "band_gap_eV": 2.29, "gap_is_direct": true, "least_direct_gap_eV": 2.29, "density_g_per_cm3": 2.21, "volume_Å3_per_atom": 11.8, "magnetic_order": "none", "dimensions_of_bonding": 0, "is_polar": false, "nearest_neighbours_Å": {"C–F": 1.33, "C–C": 1.38, "C–S": 1.73}, "neighbours": {"C1, C4, C5, C7, C9, C10, C12, C13, C15 and C18": "1 F at 1.33 to 1.34 Å and 2 C at 1.38 to 1.40 Å", "C2, C8, C11 and C17": "2 C at 1.38 to 1.42 Å (122 to 123° apart) and 1 S at 1.73 Å", "C3, C6, C14 and C16": "3 C at 1.39 to 1.45 Å", "S1 and S2": "2 C at 1.73 Å (90° apart)", "F1, F2, F3, F4, F5, F6, F7, F8, F9 and F10": "1 C at 1.33 to 1.34 Å"}, "lowest_mixture_of_other_formulas": [{"formula": "C", "share_of_atoms": 0.517}, {"formula": "CF4", "space_group": "C2/c", "share_of_atoms": 0.417, "formation_energy_eV_per_atom": -2.036, "structure_is_from": "the Materials Project"}, {"formula": "S", "share_of_atoms": 0.067}], "energy_above_that_mixture_meV_per_atom": 278}, "measured": ["Measured at 90 K: a = 7.682 Å, b = 7.703 Å, c = 13.064 Å, α = 84.42°, β = 88.02° and γ = 70.59° (Wang et al., Organic Letters, 2008; COD 1504618). The relaxed volume is 2.5% smaller. In the measured cell, the relaxed fractional coordinates put every atom within 0.05 Å of its measured place.", "Measured: volume 12.09 Å³/atom (90 K, diffraction)."], "notes_on_the_results": {"notes": ["The strongest bonds, judged by their lengths, form separate C₁₈S₂F₁₀ groups, and the shortest contact between those is F–F at 2.85 Å.", "The formation energy is relative to graphite, orthorhombic S₈ and F₂ molecules.", "No moments survive from a start with parallel spins.", "The band gap is direct, at Γ. The valence bands are as high at the zone-boundary point k = (0, 0, 0.5), to within 0.01 eV. Here k is in the reciprocal axes of the conventional cell."]}, "run_times": {"relaxation_and_ground_state": ["The learned potential PET-MAD, first guess at the structure, which DFT may not use (60 atoms): 54 s on 4 vCPUs (AMD EPYC).", "r²SCAN+rVV10 single point (60 atoms, 18 k-points, spin-polarised): 31 s on 16 vCPUs (Intel Xeon).", "r²SCAN+rVV10 relaxation, 3 runs (60 atoms): from 23 s (60 k-points, 2 steps) to 31 s (18 k-points, 9 steps) on 16 vCPUs, summing to 79 s.", "r²SCAN+rVV10 single point with band energies, 2 runs (60 atoms, 18 k-points): 34 s (bands at 29 k-points) and 53 s (bands at 94 k-points) on 16 vCPUs (Intel Xeon).", "Together these used 56 vCPU-minutes."]}}